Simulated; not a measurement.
{"subject": "A step of wet etching: the Ge–H bond of Ge(SiH₃)₃–H, attacked in water by ClO⁻, as an oxidant, with 3 further water molecules", "context": "The cluster is a free molecule that stands for one site of SiGe, with no lattice to hold it. The etchant is met in alkaline hypochlorite. Clusters and etchants are crossed systematically, so this needn't be a workable etch, and one step's rate isn't a film's etch rate.", "cluster_smiles": "[SiH3][Ge:1]([SiH3])([SiH3])[H:2]", "etchant_smiles": "[O-:3][Cl:4]", "numbered_atoms": "1 is the centre, 2 leaves it, and 3 or an atom like it attacks, and parts from 4. Protons on N, O, S and halogens are free to move, so the names are of the starting forms.", "total_charge": -1, "method": {"search": "A learned potential (OrbMol-v2), with a correction for the solvent that we fitted to DFT, searched at random for the complexes, intermediates and saddles, with protons passing directly or by way of the other molecules. It kept only paths on which the named etchant breaks the named bond, though a water may bind the centre too, and which leave the cluster's other bonds whole. So an attack by another of the molecules, on another bond or on a capping group may be faster. Most of that search ran on a quicker network that we taught to copy the potential, which then refined the lowest. All structures are closed shells, so no path by way of radicals, or of the solid's own electrons and holes, was searched.", "structures_and_vibrations": "B3LYP-D4 in PySCF, in a C-PCM continuum of water with SMD's radii (but at least 2 Å for metals), then converged the lowest candidates, followed each saddle downhill to both its ends by relaxations in short steps, and gave the vibrations, by differences of its forces. Its basis is def2-SVP on H to F, and def2-TZVP on heavier atoms without the main groups' f functions, with diffuse functions on N, chalcogens and halogens. Every structure, vibration and energy here is from DFT or beyond. ", "energies": "Final energies are single points by PySCF, in the def2-TZVPD basis with density fitting, in SMD's continuum of water at 25 °C, with SMD18's radii for Br and I and at least 2 Å for each metal. Elements past Kr have def2's scalar-relativistic core potentials, and there is no other relativity, no spin–orbit coupling and no counterpoise correction. The second continuum is C-PCM, with 1.2 times the van der Waals radii (1.32 Å for H, and at least 2.4 Å for metals) and no surface tensions. The values in a vacuum are on the same structures. There most ions with two or more negative charges don't bind their last electrons, which only the basis holds in. CCSD(T) is a composite estimate of its basis limit in a vacuum, with ωB97M-V's solvation energy added: Hartree–Fock in quadruple zeta, MP2's correlation extrapolated from triple and quadruple zeta (both by PySCF), and Psi4's DLPNO-CCSD(T) less its local MP2 in triple zeta, with its normal cut-offs, but for a tight one on pairs and looser ones on triples. The bases are jun-cc-pV(n+d)Z for H, B to F and Al to Cl, cc-pwCVnZ for the d block, and aug-cc-pwCVnZ less its highest diffuse shell for the heavier p block, with core potentials from Cu on. The d block's outer cores and the heavier p block's d shells are correlated, and other cores are frozen. On 14 small reactions of ours, the local approximation was 0.014 eV (0.6% of their mean size) from canonical CCSD(T) on average, and at most 0.04 eV (3%), and bound every complex a little too weakly.", "charges_and_bond_orders": "Charges, Wiberg's bond orders (both in intrinsic atomic orbitals) and frontier levels are ωB97M-V's in SMD. Atoms are numbered by their lines in that point's own structure, and angles are in degrees.", "free_energies": "A free energy adds to each method's energy the zero-point and thermal terms of a rigid rotor and harmonic oscillator, with Grimme's free-rotor entropy for soft modes, at 1 mol/L. Each state is the lowest arrangement that was found for it, with no symmetry number or entropy of conformers, so values are for one bond. Changes of conformer and of hydrogen bonds, the moves of protons away from an intermediate's centre or within the reactants' and products' complexes, and a metal's uptake of water are all taken to be fast.", "barriers_and_rates": "The barrier is the largest rise in free energy along the path, from the separate reactants, their complex, or any intermediate that is reached before that rise's top. B3LYP-D4, with estimated thermal terms, judges which minima off the path are so reached. But where such a minimum seemed deep enough to raise the barrier, and its way in lay within about 30 kJ/mol of that top, ωB97M-V at 25 °C settles it for all methods. Every method's barrier is along the path that is lowest by ωB97M-V, which needn't be its own lowest. Rates are Eyring's, with no tunnelling or recrossing. The continuum is that of pure water at 25 °C at every temperature, which is a rough stand-in for a hot or concentrated bath, and its own entropy is counted in the energy. Bringing molecules together costs a gas's entropy here, so a barrier from the separate reactants probably grows too fast with temperature, by roughly 15 kJ/mol in 100 K, and these rates give no reliable activation energy."}, "known_errors": "These calculations missed their check against measurements, in every method. On 31 measured rates of molecules in water, ωB97M-V's barriers are 13 kJ/mol (17%) off on average, which is over a hundredfold in rate. It orders 49 of 53 clearly different pairs of molecules' rates rightly, but its differences are about as far off as the measured ones are large. Against 19 etch rates of Si, Ge and their compounds, each taken as one site's barrier, it's 27 kJ/mol (30%) off, and orders only 16 of 21 clear pairs rightly, so it doesn't predict selectivities. Its 22 activation energies are 30 kJ/mol (51%) too low on average. No molecule tested an oxidation, fluoride's attack on Si, or any bond of Si or Ge but Si–O, and nothing tested HfO₂, ZrO₂, a low-k film or any III–V compound but AlN. For bonds of Ge, ωB97M-V rightly makes SiGe slower than Si in TMAH, but with a barrier 40 kJ/mol (46%) too high. That of Ge in H₂O₂ is 57 (83%) too high, which wrongly makes it slower than Si there, though it really etches far faster. The products' complex is the lowest oxidised form that was found, which may lie further steps beyond the last saddle. The search sought only the transfer of the oxidant's O, and not of its Cl, which may be much faster. In our own tests, three new searches in place of the one, with an earlier and less thorough way of following them up, moved 102 barriers by 4 kJ/mol (6%) on average, 13 of them by over 10, and by at most 26. Converging and vibrating the structures again in a triple-zeta basis on every atom moved 21 smaller cases' barriers by 1.2 kJ/mol (1.4%) on average, and by at most 4. The forces leave out the grid's response. Adding it, on a finer grid, moved 34 structures' free energies by 0.3 kJ/mol on average (0.4% of a typical barrier), and by at most 3.", "separate_reactants": {"about": "The zero of every level is the cluster alone at 1 mol/L, and the etchant together with its waters at 1 mol/L, each in the continuum.", "cluster": {"centre": "Ge2", "centre's_charge": -0.13, "centre's_neighbours": [{"atoms": "Ge2–H8", "group": "H, which leaves", "length_ang": 1.547, "bond_order": 0.97, "charge": -0.05}, {"atoms": "Ge2–Si1", "group": "SiH₃", "length_ang": 2.391, "bond_order": 0.99, "charge": 0.45, "angle_from_the_leaving_atom": 108}, {"atoms": "Ge2–Si3", "group": "SiH₃", "length_ang": 2.391, "bond_order": 0.99, "charge": 0.45, "angle_from_the_leaving_atom": 109}, {"atoms": "Ge2–Si4", "group": "SiH₃", "length_ang": 2.391, "bond_order": 0.99, "charge": 0.45, "angle_from_the_leaving_atom": 108}], "highest_filled_eV": -9.609, "lowest_empty_eV": 1.008}, "etchant_with_its_waters": {"molecules": "OCl⁻ + 3 H₂O", "highest_filled_eV": -9.177, "imaginary_modes_counted_as_real_per_cm": ["35i"]}}, "mechanism": "oxidation in one step", "lowest_path_found": [{"point": "the reactants' complex", "molecules": "GeSi₃H₁₀ + OCl⁻ + 3 H₂O", "free_energy_at_25_C_kJ_per_mol": {"ωB97M-V": 37.8, "PBE0-D3(BJ)": 42.3, "r²SCAN-D4": 38.6, "LC-ωPBE-D3(BJ)": 42.4, "ωB97M-V in C-PCM": 37.5}, "energy_without_thermal_terms_by_ωB97M-V_kJ_per_mol": -31.6, "centre": "Ge2", "centre's_charge": -0.12, "centre's_neighbours": [{"atoms": "Ge2–H5", "group": "H, which leaves", "length_ang": 1.556, "bond_order": 0.95, "charge": -0.08}, {"atoms": "Ge2–Si1", "group": "SiH₃", "length_ang": 2.393, "bond_order": 0.99, "charge": 0.44, "angle_from_the_leaving_atom": 106}, {"atoms": "Ge2–Si3", "group": "SiH₃", "length_ang": 2.385, "bond_order": 0.99, "charge": 0.46, "angle_from_the_leaving_atom": 108}, {"atoms": "Ge2–Si4", "group": "SiH₃", "length_ang": 2.385, "bond_order": 0.99, "charge": 0.46, "angle_from_the_leaving_atom": 109}]}, {"point": "saddle 1", "what": "Between the two ends of its descents, Ge2–O6 forms, H5–O6 forms, Ge2–H5 breaks and O6–Cl7 breaks.", "unstable_mode_per_cm": "612i", "that_mode_mostly_changes": ["H5–O6", "Ge2–H5"], "free_energy_at_25_C_kJ_per_mol": {"ωB97M-V": 113.1, "PBE0-D3(BJ)": 87.7, "r²SCAN-D4": 60.7, "LC-ωPBE-D3(BJ)": 135.6, "ωB97M-V in C-PCM": 118.8}, "energy_without_thermal_terms_by_ωB97M-V_kJ_per_mol": 69.9, "centre": "Ge2", "centre's_charge": -0.11, "centre's_neighbours": [{"atoms": "Ge2–H5", "group": "H, which leaves", "length_ang": 1.646, "bond_order": 0.65, "charge": 0.07}, {"atoms": "Ge2–Si1", "group": "SiH₃", "length_ang": 2.39, "bond_order": 0.98, "charge": 0.46, "angle_from_the_leaving_atom": 105}, {"atoms": "Ge2–Si3", "group": "SiH₃", "length_ang": 2.39, "bond_order": 0.99, "charge": 0.46, "angle_from_the_leaving_atom": 105}, {"atoms": "Ge2–Si4", "group": "SiH₃", "length_ang": 2.39, "bond_order": 0.99, "charge": 0.46, "angle_from_the_leaving_atom": 105}, {"atoms": "Ge2–O6", "group": "O(Cl)", "length_ang": 2.964, "bond_order": 0.12, "charge": -0.66, "hydrogen_bonds_accepted": 3, "angle_from_the_leaving_atom": 0}], "other_changing_bonds": [{"atoms": "H5–O6", "length_ang": 1.318, "bond_order": 0.29}, {"atoms": "O6–Cl7", "length_ang": 1.997, "bond_order": 0.67}], "other_imaginary_modes_counted_as_real_per_cm": ["21i"]}, {"point": "the products' complex", "molecules": "GeSi₃H₁₀O + Cl⁻ + 3 H₂O", "free_energy_at_25_C_kJ_per_mol": {"ωB97M-V": -300.8, "PBE0-D3(BJ)": -297.9, "r²SCAN-D4": -299.1, "LC-ωPBE-D3(BJ)": -298.3, "ωB97M-V in C-PCM": -304.4}, "energy_without_thermal_terms_by_ωB97M-V_kJ_per_mol": -376.5, "centre": "Ge2", "centre's_charge": 0.31, "centre's_neighbours": [{"atoms": "Ge2–H5", "group": "H(O), which leaves", "length_ang": 2.413, "bond_order": 0, "charge": 0.38}, {"atoms": "Ge2–Si1", "group": "SiH₃", "length_ang": 2.401, "bond_order": 0.96, "charge": 0.43}, {"atoms": "Ge2–Si3", "group": "SiH₃", "length_ang": 2.403, "bond_order": 0.96, "charge": 0.42}, {"atoms": "Ge2–Si4", "group": "SiH₃", "length_ang": 2.395, "bond_order": 0.97, "charge": 0.45}, {"atoms": "Ge2–O6", "group": "OH", "length_ang": 1.848, "bond_order": 0.72, "charge": -0.82, "hydrogen_bonds_accepted": 2}]}], "barrier": {"at_25_C_kJ_per_mol": {"ωB97M-V": 113.1, "PBE0-D3(BJ)": 87.7, "r²SCAN-D4": 60.7, "LC-ωPBE-D3(BJ)": 135.6, "ωB97M-V in C-PCM": 118.8}, "range_over_the_methods_kJ_per_mol": 74.9, "that_range_as_percent_of_ωB97M-V's_barrier": 66, "by_ωB97M-V_it_runs": "from the separate reactants to saddle 1", "its_parts_by_ωB97M-V_kJ_per_mol": {"energy_in_a_vacuum": 58.2, "the_continuum": 11.7, "zero_point_energy": -5.0, "thermal_enthalpy": 4.4, "minus_T_times_entropy": 43.9}, "the_same_rise_by_the_structures'_B3LYP-D4_kJ_per_mol": 75.7}, "rates": [{"celsius": 25, "barrier_by_ωB97M-V_kJ_per_mol": 113.1, "log10_of_the_rate_per_second_with_1_mol_per_L_of_etchant": {"ωB97M-V": -7.0, "PBE0-D3(BJ)": -2.6, "r²SCAN-D4": 2.2, "LC-ωPBE-D3(BJ)": -11.0, "ωB97M-V in C-PCM": -8.0}, "log10_of_the_dilute_rate_constant_from_the_separate_reactants_by_ωB97M-V_L_per_mol_s": -7.0}, {"celsius": 80, "barrier_by_ωB97M-V_kJ_per_mol": 121.9, "log10_of_the_rate_per_second_with_1_mol_per_L_of_etchant": {"ωB97M-V": -5.2, "PBE0-D3(BJ)": -1.4, "r²SCAN-D4": 2.6, "LC-ωPBE-D3(BJ)": -8.5, "ωB97M-V in C-PCM": -6.0}}], "net_reaction": {"about": "That bond's reaction with the neutral reagent, between separate molecules in the continuum with no explicit water, each at 1 mol/L but for water, which is pure. The path's own products may differ from these, as by taking up water. Against eight measured equilibria, ωB97M-V's net reactions are 28 kJ/mol (109%) too favourable for the four in which HF replaces a borate's OH, and 6 (47%) off on average for the rest.", "smiles": "OCl + [SiH3][GeH]([SiH3])[SiH3] >> Cl + [OH][Ge]([SiH3])([SiH3])[SiH3]", "free_energy_at_25_C_kJ_per_mol": {"ωB97M-V": -255.5, "PBE0-D3(BJ)": -252.4, "r²SCAN-D4": -255.4, "LC-ωPBE-D3(BJ)": -259.4, "CCSD(T)": -258.2, "ωB97M-V in C-PCM": -252.3}, "energy_without_thermal_terms_by_ωB97M-V_kJ_per_mol": -261.8}, "starts_in_the_search": 8963, "doubts": ["Some of these results are doubtful; see the notes after them."], "series": ["Ge–H, with H or SiH₃ on the centre, in which what changes is the number of SiH₃ groups on the centre", "Ge–H, with OH or SiH₃ on the centre, in which what changes is the number of SiH₃ groups on the centre", "Ge–H, with F or SiH₃ on the centre, in which what changes is the number of SiH₃ groups on the centre", "Ge–H, with SiH₃ or GeH₃ on the centre, in which what changes is the number of GeH₃ groups on the centre", "M–H with three M′H₃ groups, in which what changes is the elements M and M′", "Ge(SiH₃)₃–H with each etchant"], "structures_ang": {"the separate cluster": ["Si 1.517 1.681 0.146", "Ge -0.335 0.299 -0.470", "Si 0.434 -1.801 -1.315", "Si -1.781 -0.033 1.405", "H 1.044 3.000 0.644", "H 2.298 1.022 1.225", "H 2.415 1.908 -1.017", "H -1.134 1.016 -1.584", "H 1.203 -2.516 -0.263", "H -0.711 -2.656 -1.726", "H 1.320 -1.600 -2.492", "H -2.950 -0.870 1.029", "H -2.279 1.270 1.921", "H -1.041 -0.719 2.496"], "the reactants' complex": ["Si 1.768 0.198 -1.420", "Ge 0.022 1.809 -1.137", "Si 0.032 2.708 1.072", "Si -2.099 0.869 -1.690", "H 0.327 2.967 -2.130", "O -0.887 -0.366 0.904", "Cl -2.155 -0.321 2.035", "O 1.436 -3.402 0.930", "O -1.041 -2.737 -0.211", "O 1.285 -0.944 2.254", "H 2.791 0.322 -0.347", "H 1.234 -1.186 -1.396", "H 2.453 0.402 -2.726", "H 0.523 4.116 1.041", "H -1.331 2.733 1.658", "H 0.937 1.952 1.972", "H -3.101 1.098 -0.621", "H -1.999 -0.584 -1.975", "H -2.628 1.514 -2.928", "H 1.522 -2.557 1.428", "H -1.046 -2.594 -1.169", "H 0.588 -3.277 0.447", "H -1.016 -1.808 0.186", "H 0.452 -0.666 1.752", "H 1.932 -0.247 2.070"], "saddle 1": ["Si -2.362 -0.898 -1.383", "Ge -0.367 -0.999 -0.071", "Si -0.743 -1.662 2.194", "Si 1.398 -2.226 -1.115", "H 0.176 0.553 0.016", "O 0.628 1.789 0.099", "Cl 1.301 3.664 0.221", "O 2.628 0.779 1.635", "O -1.746 2.314 1.306", "O 0.866 1.621 -2.598", "H -2.952 -2.256 -1.522", "H -2.055 -0.369 -2.736", "H -3.356 -0.009 -0.729", "H -1.757 -0.781 2.827", "H 0.525 -1.571 2.963", "H -1.230 -3.065 2.242", "H 1.639 -1.716 -2.488", "H 1.041 -3.667 -1.194", "H 2.645 -2.086 -0.319", "H 1.898 1.155 1.072", "H 2.468 -0.176 1.630", "H -0.865 2.158 0.870", "H -1.717 3.234 1.603", "H 0.790 1.720 -1.610", "H 1.145 2.492 -2.914"], "the products' complex": ["Si -0.304 -1.981 -2.470", "Ge 0.802 -0.393 -1.049", "Si 0.858 1.824 -1.975", "Si 2.916 -1.143 -0.208", "H -1.126 0.032 0.338", "O -0.199 -0.278 0.499", "Cl -2.622 1.240 3.478", "O -0.867 -1.414 2.950", "O -2.772 0.631 0.400", "O 0.243 1.914 2.179", "H -0.406 -3.293 -1.780", "H 0.466 -2.151 -3.730", "H -1.671 -1.499 -2.797", "H 1.562 1.809 -3.284", "H 1.567 2.747 -1.052", "H -0.531 2.312 -2.177", "H 2.751 -2.450 0.478", "H 3.874 -1.296 -1.331", "H 3.451 -0.150 0.759", "H -1.433 -0.655 3.211", "H -0.528 -1.139 2.069", "H -2.831 1.474 -0.075", "H -2.809 0.878 1.357", "H 0.218 1.154 1.555", "H -0.609 1.826 2.656"]}, "notes_on_the_results": {"doubts": ["The structures' own method gives a barrier 37 kJ/mol lower, so ωB97M-V's own saddle may lie elsewhere."]}, "run_times": ["search by a learned potential (OrbMol-v2) plus a model of solvation (25 atoms): 877 s on 32 vCPUs (AMD EPYC).", "convergence of saddles, with the descents to their ends, by B3LYP-D4 in C-PCM water, in PySCF (25 atoms): 1,086 s on 8 vCPUs (AMD EPYC).", "relaxation of the lowest candidates by B3LYP-D4 in C-PCM water, in PySCF, 2 runs (25 atoms): 402 to 638 s each on 8 vCPUs (AMD EPYC, Intel Xeon).", "vibrations by B3LYP-D4 in C-PCM water, in PySCF, 5 runs (14 to 25 atoms): 105 to 1,278 s each on 16 vCPUs (AMD EPYC).", "search by a learned potential (OrbMol-v2) plus a model of solvation, 3 runs (11 to 15 atoms): 23 to 164 s each on 16 vCPUs (AMD EPYC).", "relaxation of the lowest candidates by B3LYP-D4 in C-PCM water, in PySCF, 5 runs (2 to 15 atoms): 16 to 142 s each on 4 vCPUs (AMD EPYC, Intel Xeon).", "vibrations by B3LYP-D4 in C-PCM water, in PySCF, 3 runs (2 to 11 atoms): 7 to 135 s each on 4 vCPUs (AMD EPYC).", "search by a learned potential (OrbMol-v2) plus a model of solvation, 2 runs (2 to 3 atoms): 9 to 51 s each on 4 vCPUs (AMD EPYC).", "def2-TZVPD single points in PySCF, in four functionals in SMD water, and in ωB97M-V also in C-PCM and a vacuum, 8 runs (2 to 25 atoms): 9 to 852 s each on 4 vCPUs (AMD EPYC, Intel Xeon)."]}